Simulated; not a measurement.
{"formula": "NbC", "space_group": "Fm-3m", "property": "an error bar on a formation energy", "method": {"name": "BEEF-vdW's ensemble, starting from the crystal as relaxed in r²SCAN", "program": "VASP 6.6.1", "settings": {"compare": "elements"}, "run_in": "BEEF-vdW", "as_run": ["Energies in BEEF-vdW, by VASP. Each spread is one standard deviation over its ensemble of functionals, with the structures and densities held.", "The crystal was relaxed again in BEEF-vdW, without spin, as its ground state had no moments, and its volume grew by 0.3%."], "by_quantity": ["formation energy: BEEF-vdW, with its ensemble's spread"], "in_general": "The crystal, its elements and competing phases are relaxed in BEEF-vdW, a trained functional with an ensemble of variants (Wellendorff et al., 2012). Of our 124 nonmagnetic compounds, 65% had a measured enthalpy within one spread. BEEF-vdW's formation enthalpies were 0.18 eV per atom too shallow for insulators, 0.12 for carbides, nitrides and borides, and about right for intermetallics. The spread misses errors that all variants share, as in NiO. VASP gives the energies, their parts, forces and stresses, and ASE makes the ensemble's members from the parts. Our own scripts step the structures to their minima, take differences between phases, and work out the members' spread and shares."}, "notes": ["Energies in BEEF-vdW, by VASP. Each spread is one standard deviation over its ensemble of functionals, with the structures and densities held.", "It wasn't set against any competing phase."], "structure": {"cell": {"a": 4.482}, "sites": [["Nb", "4a", 0, 0, 0], ["C", "4b", 0.5, 0.5, 0.5]], "relaxed_in": "r²SCAN", "starting_structure": "a measured one from the Crystallography Open Database"}, "values": {"formation_energy_in_BEEF-vdW_in_eV_per_atom": -0.523, "spread_of_the_formation_energy_over_BEEF-vdW's_ensemble_in_eV_per_atom": 0.196}, "notes_on_the_results": {"notes": ["The crystal was relaxed again in BEEF-vdW, without spin, as its ground state had no moments, and its volume grew by 0.3%.", "Formation energy: −0.523 eV per atom, with a spread of 0.196, from bcc Nb (space group Im-3m) and graphite (space group P6_3/mmc)."], "on_the_method": {"uncertainty_of_the_calculation": {"formation energy": "0.2 eV per atom"}}}, "run_times": {"this_calculation": ["VASP, BEEF-vdW single point (2 atoms, 6×6×6 k-mesh, light settings): 8 s on 16 vCPUs (Intel Xeon).", "The learned potential PET-OMat, finite-difference Hessian to precondition DFT's relaxation, 2 runs (2 atoms): 10 s each on 4 vCPUs (AMD EPYC).", "VASP, BEEF-vdW relaxation, 2 runs (2 atoms, 3 steps): 40 s (13×13×13 k-mesh) and 53 s (17×17×17 k-mesh) on 16 vCPUs.", "VASP, BEEF-vdW single point with its error ensemble, 3 runs: from 22 s (1 atom, 19×19×19 k-mesh) to 32 s (4 atoms, 3,872 k-points) on 16 vCPUs (AMD EPYC), summing to 77 s.", "Together these used 49 vCPU-minutes."]}}